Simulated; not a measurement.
{"formula": "C6H4O2NCl", "space_group": "P-1", "property": "spin–orbit splittings at the band edges", "method": {"name": "r²SCAN with spin–orbit coupling", "program": "dft", "known_error": "In our tests on 11 semiconductors with no atom heavier than tellurium, r²SCAN's split-off energies were typically 5% under the measured ones (in Carrier and Wei, arXiv:cond-mat/0403409), while its gaps are usually too narrow, and its spin splittings have had only one test against measurement (Sakano et al., arXiv:1205.3005)."}, "notes": ["The bands, and so the gap, were made self-consistent with spin–orbit coupling, with no atom moved.", "The crystal has an inversion, which with time reversal keeps every level twofold, so no band's spins are split.", "Coordinates of k are in the reciprocal axes of the conventional cell.", "The remaining notes are on the crystal's structure and ground state.", "In a crystal of molecules, the gap in r²SCAN+rVV10 was typically 35 to 45% narrower than by G₀W₀ in our tests."], "structure": {"cell": {"a": 6.974, "b": 7.185, "c": 7.446, "alpha": 63.57, "beta": 69.61, "gamma": 65.04}, "sites": [["C", "2i", 0.2042, 0.2732, 0.3389], ["C", "2i", 0.2064, 0.2335, 0.5379], ["C", "2i", 0.2412, 0.0211, 0.6825], ["C", "2i", 0.2438, 0.9835, 0.897], ["C", "2i", 0.2697, 0.9069, 0.4128], ["C", "2i", 0.2726, 0.8548, 0.616], ["H", "2i", 0.1805, 0.4365, 0.2236], ["H", "2i", 0.1849, 0.366, 0.5831], ["H", "2i", 0.2518, 0.1315, 0.0587], ["H", "2i", 0.2963, 0.7809, 0.356], ["O", "2i", 0.2258, 0.818, 0.042], ["O", "2i", 0.2659, 0.1508, 0.9075], ["N", "2i", 0.2363, 0.1105, 0.2788], ["Cl", "2i", 0.3228, 0.5825, 0.7662]], "relaxed_in": "r²SCAN+rVV10", "starting_structure": "a measured one from the Crystallography Open Database"}, "values": {"r²SCAN_gap_without_the_coupling_eV": 3.16, "r²SCAN_gap_with_the_coupling_eV": 3.16, "valence_top_at": "near k = (0.46, 0.08, −0.29)", "conduction_bottom_at": "zone-boundary point k = (0, 0, 0.5)", "valence_spin_splitting_meV": 0, "valence_spin_splitting_coefficient_α_eV_Å": 0, "conduction_spin_splitting_meV": 0, "conduction_spin_splitting_coefficient_α_eV_Å": 0}, "ground_state": {"method": "r²SCAN+rVV10", "program": "dft", "energy_above_hull_meV_per_atom": 287, "magnetic_order": "none"}, "notes_on_the_results": {"notes": ["Without the coupling, neither edge is a threefold level that lies clear of the other bands, so no split-off energy is given.", "The remaining notes are on the crystal's structure and ground state.", "Another structure of this formula, a measured one (COD 2205754) in space group Pna2_1, made of separate C₆H₄O₂NCl molecules whose atoms are bonded differently, lies 8 meV per atom below the crystal."]}, "run_times": {"this_property": ["r²SCAN single point, 2 runs (28 atoms): 6 s (36 k-points) and 23 s (150 k-points) on 16 vCPUs (Intel Xeon).", "r²SCAN single point with band energies, 3 runs (28 atoms, 36 k-points): from 4 s (bands at 45 k-points) to 12 s (bands at 126 k-points) on 16 vCPUs, summing to 24 s.", "r²SCAN+SOC single point with band energies (28 atoms, 36 k-points, with a search for the band edges over many further k-points): 34 s on 16 vCPUs (Intel Xeon).", "Together these used 23 vCPU-minutes."]}}